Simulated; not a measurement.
{"formula": "CeGdS3", "space_group": "Pnma", "property": "effective masses", "method": {"name": "r²SCAN without spin–orbit coupling or phonons, as the bare bands' conductivity masses, averaged over each edge's carriers at 300 K", "program": "The DFT code and BoltzTraP2 26.3.1"}, "notes": ["A carrier's mass is the harmonic mean over directions.", "The distance to the next band is the least at one k-point, among the states within 0.1 eV of the edge.", "The masses are averaged over magnetic domains.", "A density-of-states mass is that of one band with both spins which would hold as many carriers.", "Spin–orbit coupling on its heavy atoms can change the masses markedly.", "The moments are held in their order, which a real crystal may have lost at 300 K. Another order, even of nearly the same energy, can halve or double a heavy mass.", "The remaining notes are on the crystal's structure and ground state.", "r²SCAN leaves the 4f electron of trivalent Ce at the Fermi level, which can make an insulator a metal. A partly filled 4f shell has several states in r²SCAN, and a calculation can end in one that is up to 0.1 eV per atom above the lowest.", "Beside the open 4f shell of trivalent Ce, Eu or Yb, the gap in r²SCAN usually opens at the 4f levels, and was 4 to 8 times too narrow in our tests on five oxides.", "r²SCAN can choose the wrong magnetic order, or give one to a crystal that really has none."], "caution": "Some of these results are doubtful; see the notes after them.", "structure": {"cell": {"a": 7.455, "b": 4.034, "c": 15.486}, "sites": [["Ce", "4c", 0.1423, 0.25, 0.202], ["Gd", "4c", 0.2676, 0.25, 0.9564], ["S", "4c", 0.012, 0.25, 0.3945], ["S", "4c", 0.1498, 0.25, 0.7829], ["S", "4c", 0.3734, 0.25, 0.5636]], "relaxed_in": "r²SCAN", "starting_structure": "a guess, made by putting other elements into another crystal's structure, and relaxing or resizing it with learned potentials"}, "values": {"electron_mass_mₑ": 0.58, "electron_masses_by_direction_mₑ": {"along b": 0.51, "along c": 0.62, "along a": 0.63}, "electron_density_of_states_mass_mₑ": 0.38, "effective_density_of_conduction_states_at_300_K_per_cm3": 5.9e+18, "conduction_bottom_at": "Γ", "distance_to_the_next_conduction_band_of_its_spin_eV": 0.24, "distance_to_the_conduction_bottom_of_the_other_spin_eV": 0.06, "hole_mass_mₑ": 21, "hole_masses_by_direction_mₑ": {"along b": 12, "along a": 29, "along c": 41}, "hole_density_of_states_mass_mₑ": 9.0, "effective_density_of_valence_states_at_300_K_per_cm3": 6.8e+20, "valence_top_at": "Γ", "distance_to_the_next_valence_band_of_its_spin_eV": 0.0, "distance_to_the_valence_top_of_the_other_spin_eV": 1.07}, "ground_state": {"method": "r²SCAN", "program": "dft", "energy_above_hull_meV_per_atom": 0, "magnetic_order": "ferrimagnetic", "kind_of_order_is_decided_in_this_method": false}, "notes_on_the_results": {"notes": ["HSE06 puts a band edge in another valley, so the masses may differ from these.", "The gap of these bands, 0.23 eV, is well under HSE06's, 1.55, so their edges may be other states than the real ones, or have other shapes.", "The conduction band may be cerium's 4f, which r²SCAN misplaces.", "The remaining notes are on the crystal's structure and ground state.", "Learned potentials relaxed some other structures of this formula and put them higher, and DFT didn't calculate them, so one may still be lower.", "The magnetic order is undecided, since the lowest states are too close to rank with confidence.", "A distortion to a lower symmetry shifts atoms by up to 0.02 Å, which is averaged out in the structure that is given."], "on_the_method": {"known_error": "We have no test on magnets or on bands as narrow as its holes', whose masses depend strongly on the functional, and whose real carriers often hop as small polarons."}}, "run_times": {"this_property": ["r²SCAN single point with band energies, 7 runs (20 atoms, 84 k-points, spin-polarised): from 13 min (bands at 83 k-points) to 21 min (bands at 320 k-points) on 16 vCPUs (Intel Xeon), summing to 1.9 h.", "BoltzTraP2, band interpolation and Boltzmann transport (20 atoms, 8 bands, 390 irreducible k-points): 13 s on 4 vCPUs (AMD EPYC).", "Together these used 31 vCPU-hours."]}}